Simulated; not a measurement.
{"property": "how strain changes a hop's barrier", "host": "rutile GeO2", "formula": "GeO2", "defect": "an interstitial W", "symbol": "W_i", "method": "Plane-wave PAW DFT, in a supercell of 144 sites with one k-point away from Γ, Gaussian smearing of 0.01 eV and no symmetry, at 0 K and without vibrations, dispersion or spin–orbit coupling. The starts are the lowest form and the highest saddle of the lowest path for long-range travel that a search with elastic bands had found in r²SCAN, without strain and with an older build. r²SCAN relaxed the atoms to 0.005 eV/Å without strain, and to 0.01 at each strain of the series. The saddle, to twice those forces, came from a minimum-mode search that tested its curvature and order once but not its ends, and was mostly followed by relaxations across that mode and our own Newton steps along it. HSE06 and PBEsol each moved the atoms again, without strain. Each method has its own lattice and elastic constants, and its cutoff's middle is 570 eV in r²SCAN, 510 eV in HSE06 and 510 eV in PBEsol. Each relaxed cell was searched for lower electronic states, with an open shell's net spin held. A strained one starts from the unstrained structure and magnetic order, so another form may come lower under strain. Dipoles come from the stress less the perfect supercell's, averaged over the defect's own symmetry. Charged formation energies have Kumagai and Oba's correction, with r²SCAN's static permittivity and its slope in the strain. Their dipoles take the band edge's own slope, in place of the program's estimated offset. A barrier is a plain difference of energies.", "known_error": "This kind missed its check against measurements. The main methods missed five measured migration volumes, all small, by 93% of their mean size on average. Only one was in a host with a gap, germanium, where r²SCAN has the right sign but over twice the size. No saddle's anisotropy was checked. A migration volume can depend on the supercell's size, mostly in oxides and Ge. In r²SCAN a larger supercell changed 13 of 77 migration volumes by over 10% and 0.5 Å³, with a median of 19% among those. Ten of them were among the 32 in oxides, and two among the five in Ge.", "definitions": "Strain and stress are positive in tension. The conventional cell's a lies along x and its b in the plane of x and y, and tensors are listed as xx, yy, zz, yz, xz and xy. The elastic dipole is minus the formation energy's slope in the strain, with the atoms' chemical potentials fixed. The relaxation volume is that energy's slope in the pressure, where 1 Å³ is 6.24 meV/GPa. It's the crystal's change of volume at a fixed number of sites. An atom's listed neighbours are only its nearest, and may leave out bonds that are over about a tenth longer. A charged defect's values depend on where its electrons go, and have the Fermi level tied to the valence band's top unless they name the conduction band. Where a strain splits either edge, dipoles and slopes take its mean. The barrier is the saddle's energy over the lowest form's, which needn't lie beside it, and leaves out the defect's formation. The migration dipole is the saddle's less the mean over the lowest form's orientations, and a positive migration volume means that pressure raises the barrier. Under biaxial strain the crystal is a film on the named plane with a free face, and under uniaxial stress a bar along the named direction with free sides, both by linear elasticity. Slopes are for the printed orientation under each equivalent plane or direction. The series takes at each sign the one that lowers the energy most, as if the defect could turn, and does so for the form and the saddle separately, so it gives the easiest copy of this hop, which needn't be enough for long-range travel. The barrier's slopes hold only while a strain splits the lowest form's orientations by less than kT.", "notes": ["In its lowest form the added W has taken a site of Ge, and the lattice nearby has made room for the Ge that it ousted.", "Another path's top lay within 0.15 eV of this saddle, and could come lower under strain.", "This charge needn't be the stable one at a given Fermi level.", "The series changes the barrier by more than the margin at which the search met another saddle on this path. No such rival was strained, so at the larger strains this needn't be the barrier to travel.", "Without strain, one such path runs only along one line, or any equivalent one, and the search found none as low that spreads further.", "All the methods share a supercell and k-point that needn't have the host's symmetry. Where an unpaired electron has nearly equal orbitals to choose from, that can pick one or turn the dipole."], "host_crystal": {"space_group": "P4_2/mnm", "a_b_c_Å": {"r²SCAN": [4.412, 4.412, 2.87], "HSE06": [4.408, 4.408, 2.861], "PBEsol": [4.428, 4.428, 2.884]}, "volume_per_atom_Å3": {"r²SCAN": 9.31, "HSE06": 9.27, "PBEsol": 9.42}, "bulk_modulus_GPa": {"r²SCAN": 241, "HSE06": 244, "PBEsol": 220}, "elastic_constants_in_r²SCAN_GPa": {"C11": 324, "C12": 181, "C13": 177, "C33": 581, "C44": 157, "C66": 259}, "band_gap_eV": {"r²SCAN": 2.5, "HSE06": 3.85, "PBEsol": 1.58}, "gap_under_pressure_meV_per_GPa": {"r²SCAN": 51.4, "HSE06": 52.8, "PBEsol": 51.4}}, "lowest_form": {"charge": 3, "net_spin_μB": 1, "structure_in_r²SCAN": {"point_group_within_0.04_Å": "2", "in_words": "One W has 6 O at 1.92 to 1.96 Å, and lies on a site of Ge, which in the perfect crystal has 6 neighbours at a mean 1.89 Å. One Ge lies between the sites, with 3 O at 1.77 to 1.81 Å, 1 O at 1.99 Å and 1 Ge at 2.25 Å. A second has the same distances. A site of Ge, which in the perfect crystal has 6 neighbours at a mean 1.89 Å, is empty, with 6 O at 2.11 to 2.17 Å from its middle. The largest moments, in μB, are 0.67 on W.", "nearest_atoms_Å": ["Ge 0.26 1.10 0.77", "Ge -0.26 -1.10 0.77", "W 0.00 0.00 -2.25", "O -1.47 1.51 0.72", "O 1.47 -1.51 0.72", "O -0.96 -0.97 2.40", "O 0.96 0.97 2.40", "O -0.99 -0.99 -0.88", "O 0.99 0.99 -0.88", "O -0.88 -0.87 -3.71", "O 0.88 0.87 -3.71", "O -1.36 1.37 -2.14", "O 1.36 -1.37 -2.14", "O -1.20 -2.85 0.74", "O 1.20 2.85 0.74"]}, "Bader_charges_and_volumes_in_r²SCAN": "W +2.90 e and 9.2 Å³; Ge +1.97 e and 8.0 Å³; Ge +1.97 e and 8.0 Å³; the perfect host's Ge +2.61 e and 5.9 Å³; the perfect host's O -1.31 e and 11.0 Å³", "elastic_dipole_eV": {"r²SCAN": [44.6, 44.7, 56.9, 0.0, 0.0, -4.3], "HSE06": [44.9, 45.0, 57.1, 0.0, 0.0, -4.4], "PBEsol": [42.1, 40.7, 54.6, 0.0, 0.0, -4.2]}, "relaxation_volume_Å3": {"r²SCAN": 31.0, "HSE06": 30.7, "PBEsol": 31.5}, "relaxation_volume_with_the_Fermi_level_at_the_conduction_band_Å3": {"r²SCAN": 55.7, "HSE06": 56.0, "PBEsol": 56.2}}, "saddle": {"charge": 3, "net_spin_μB": 1, "structure_in_r²SCAN": {"point_group_within_0.04_Å": "1", "in_words": "One W lies between the sites, with 5 O at 1.90 to 2.07 Å, 1 Ge at 2.40 Å and 2 Ge at 2.72 Å. One O has 1 W at 1.90 Å and 2 Ge at 1.95 to 2.00 Å, and lies 0.54 Å from a site of O, which in the perfect crystal has 3 neighbours at a mean 1.89 Å. The host's other largest moves are Ge by 0.50 Å, Ge by 0.42 Å, Ge by 0.39 Å and O by 0.38 Å. The largest moments, in μB, are 0.72 on W.", "nearest_atoms_Å": ["O -0.56 0.66 0.39", "W 0.56 -0.66 -0.39", "O 0.23 -2.31 -1.32", "Ge -1.42 -0.53 1.66", "O 1.74 0.70 -1.20", "Ge 0.94 1.96 0.21", "O 0.13 -1.69 1.29", "O 2.38 -1.57 0.01", "Ge -1.64 -0.65 -1.35", "Ge 1.10 -3.30 0.03"]}, "Bader_charges_and_volumes_in_r²SCAN": "W +2.29 e and 10.0 Å³; O -1.19 e and 9.6 Å³", "elastic_dipole_eV": {"r²SCAN": [45.4, 43.5, 35.1, 7.4, -6.6, -13.0], "HSE06": [45.3, 44.3, 35.0, 7.2, -6.6, -13.2], "PBEsol": [42.9, 39.4, 34.3, 6.8, -6.8, -12.1]}, "relaxation_volume_Å3": {"r²SCAN": 28.6, "HSE06": 28.5, "PBEsol": 29.2}, "relaxation_volume_with_the_Fermi_level_at_the_conduction_band_Å3": {"r²SCAN": 53.3, "HSE06": 53.8, "PBEsol": 53.9}}, "hop": {"largest_moves_between_its_ends": "W by (-0.1, 0.4, -1.3) Å and Ge by (-0.2, 0.8, 0.2) Å", "barrier_eV": {"r²SCAN": 2.46, "HSE06": 2.38, "PBEsol": 2.41}, "migration_dipole_eV": {"r²SCAN": [0.7, -1.2, -21.8, 7.4, -6.6, -13.0], "HSE06": [0.3, -0.7, -22.1, 7.2, -6.6, -13.2], "PBEsol": [1.5, -2.0, -20.3, 6.8, -6.8, -12.1]}, "migration_volume_Å3": {"r²SCAN": -2.4, "HSE06": -2.2, "PBEsol": -2.3}, "slopes_of_the_barrier": {"meV_per_%_of_biaxial_strain": {"(0 0 1)": {"r²SCAN": -128, "HSE06": -131, "PBEsol": -121}}, "meV_per_%_of_strain_under_uniaxial_stress": {"[1 0 0]": {"r²SCAN": -48, "HSE06": -43, "PBEsol": -57}, "[0 1 0]": {"r²SCAN": -20, "HSE06": -29, "PBEsol": -4}}}, "classical_rates_with_an_assumed_prefactor_of_1e13_per_s": {"at_400_°C": {"log10_of_hops_per_s": {"r²SCAN": -5.4, "HSE06": -4.8, "PBEsol": -5.0}, "factor_at_1_GPa_of_pressure": {"r²SCAN": 1.3, "HSE06": 1.3, "PBEsol": 1.3}, "range_of_the_methods_in_decades": 0.5}}}, "agreement_of_the_methods": "Each of the defect's volumes and slopes has 3 methods. Of the 8 that aren't close to zero, they agree on every sign, and their range is a median 5% of the largest size.", "series_in_r²SCAN": {"hydrostatic_pressure": {"volume_change_%": [-1.5, 0.0, 1.5], "pressure_GPa": [3.79, 0.0, -3.44], "lowest_form": {"mean_distance_from_W_to_its_6_nearest_O_Å": [1.928, 1.935, 1.941]}, "saddle": {"mean_distance_from_W_to_its_5_nearest_O_Å": [1.978, 1.978, 1.978]}, "barrier_eV": [2.39, 2.455, 2.5]}, "biaxial_strain_on_(0 0 1)": {"strain_%": [-2.0, -1.0, 0.0, 1.0, 2.0], "stress_GPa": [-8.91, -4.21, 0.0, 3.72, 6.98], "volume_change_per_unit_strain": 1.39, "lowest_form": {"mean_distance_from_W_to_its_6_nearest_O_Å": [1.923, 1.929, 1.935, 1.941, 1.946]}, "saddle": {"mean_distance_from_W_to_its_5_nearest_O_Å": [1.974, 1.975, 1.978, 1.982, 1.988]}, "barrier_eV": [2.651, 2.567, 2.455, 2.309, 2.127]}, "uniaxial_stress_along_[1 0 0]_unless_another_is_named": {"strain_%": [-1.0, 0.0, 1.0], "stress_GPa": [-2.09, 0.0, 2.06], "volume_change_per_unit_strain": 0.37, "lowest_form": {"direction": ["[1 0 0]", null, "[0 1 0]"], "mean_distance_from_W_to_its_6_nearest_O_Å": [1.934, 1.935, 1.937]}, "saddle": {"direction": ["[0 1 0]", null, "[1 0 0]"], "mean_distance_from_W_to_its_5_nearest_O_Å": [1.98, 1.978, 1.982]}, "barrier_eV": [2.475, 2.455, 2.411]}}, "run_times": ["r²SCAN relaxation and search for lower states of the perfect supercell, in the DFT code (144 atoms): 155 s on 8 vCPUs (Intel Xeon).", "r²SCAN relaxation and search for lower states, in the DFT code (145 atoms): 629 s on 8 vCPUs (Intel Xeon).", "r²SCAN relaxations and searches for lower states under strain of the perfect supercell, in the DFT code, 4 runs (144 atoms): 183 to 333 s each on 8 vCPUs (AMD EPYC).", "r²SCAN relaxations and searches for lower states under strain, in the DFT code (145 atoms): 2,632 s on 8 vCPUs (AMD EPYC 9755).", "r²SCAN saddle search and search for lower states, in the DFT code (145 atoms): 2,787 s on 8 vCPUs (Intel Xeon).", "r²SCAN saddle searches and searches for lower states under strain, in the DFT code (145 atoms): 3,197 s on 8 vCPUs (AMD EPYC 9755).", "HSE06 relaxation and search for lower states of the perfect supercell, in the DFT code (144 atoms): 21 s on one H200.", "HSE06 relaxation and search for lower states, in the DFT code (145 atoms): 31 s on one H100.", "HSE06 saddle search and search for lower states, in the DFT code (145 atoms): 40 s on one H100.", "PBEsol relaxation and search for lower states of the perfect supercell, in the DFT code (144 atoms): 51 s on 8 vCPUs (AMD EPYC).", "PBEsol relaxation and search for lower states, in the DFT code (145 atoms): 252 s on 8 vCPUs (AMD EPYC 9755).", "PBEsol saddle search and search for lower states, in the DFT code (145 atoms): 229 s on 8 vCPUs (AMD EPYC 9755)."]}